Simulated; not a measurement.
{"formula": "RuPd4Pt15", "space_group": "P4/mmm", "property": "relaxed structure and formation energy", "method": {"name": "r²SCAN", "program": "dft", "known_error": "On alloys and other crystals with few anions or none in our tests, it missed measured formation enthalpies by 0.05 eV per atom and volumes by 1.5% on average. Its competing phases and elements may have used any of our builds. Put on one zero, their energies agreed within 0.13 meV per atom in nine of ten, but about one magnetic run in fifty ended in another state."}, "notes": ["A learned potential took the relaxation's first steps, and DFT finished it. No distortion of lower symmetry was looked for, except any that an order of spins or orbitals brings, so the crystal may be unstable against one.", "The values with spin–orbit coupling rest on a further run, with no atom moved and the spins started along c. All the others leave it out.", "The hull is built from a list of measured and predicted phases of these elements, in the same method. Most of those were relaxed by a learned potential and then loosely by DFT, which in a few left the potential's cell as it was.", "In our tests the cohesive energies of 22 transition metals missed by 0.4 eV per atom on average, and a compound carries its elements' errors in proportion.", "The states at the Fermi level are averaged over about 0.1 eV.", "A label such as Pd1 counts that element's sites, in the structure's order.", "The formation energy is relative to hcp Ru, fcc Pd (ferromagnetic in r²SCAN, unlike the real metal; the moments lower that metal by about 10 meV per Pd atom) and fcc Pt.", "Our list of phases has no other structure of this formula, so none was compared.", "The magnetic orders were compared without spin–orbit coupling, which is strong on Ru, and can change which is lowest.", "r²SCAN can give a metal moments that are too large, or that the real one lacks, and can choose the wrong order."], "values": {"formation_energy_eV_per_atom": -0.023, "energy_above_hull_meV_per_atom": 4, "cohesive_energy_eV_per_atom": 5.42, "band_gap_eV": 0.0, "states_at_fermi_level_per_eV_per_atom": 1.63, "unenhanced_sommerfeld_coefficient_mJ_per_K2_per_mol_of_atoms": 3.85, "density_g_per_cm3": 18.94, "volume_Å3_per_atom": 15.14, "magnetic_order": "antiferromagnetic", "kind_of_order_is_decided_in_this_method": true, "net_moment_μB_per_formula_unit": 0.0, "formation_energy_with_spin_orbit_eV_per_atom": -0.027, "band_gap_with_spin_orbit_eV": 0.0, "states_at_fermi_level_with_spin_orbit_per_eV_per_atom": 1.55, "dimensions_of_bonding": 3, "is_polar": false, "nearest_neighbours_Å": {"Pt–Pt": 2.75, "Ru–Pt": 2.75, "Pd–Pt": 2.78}, "neighbours": {"Ru": "12 Pt (8 at 2.75 and 4 at 2.78 Å) [cuboctahedron]", "Pd1 and Pd2": "12 Pt at 2.78 to 2.79 Å [cuboctahedron]", "Pt1": "8 Pt at 2.75 Å and 4 Ru at 2.78 Å [cuboctahedron]", "Pt2, Pt3, Pt4 and Pt6": "8 Pt at 2.78 to 2.80 Å and 4 Pd at 2.78 to 2.79 Å [cuboctahedron]", "Pt5": "2 Ru at 2.75 Å, 8 Pt (2 at 2.75, 4 at 2.78 and 2 at 2.80 Å) and 2 Pd at 2.79 Å [cuboctahedron]"}, "shortest_distances_of_other_pairs_Å": {"Ru–Pd": 3.9, "Ru–Ru": 3.93, "Pd–Pd": 3.93}, "lowest_mixture_of_other_formulas": [{"formula": "PdPt3", "space_group": "Cmmm", "share_of_atoms": 0.8, "formation_energy_eV_per_atom": -0.03, "structure_is_from": "Alexandria"}, {"formula": "RuPt", "space_group": "P4/nmm", "share_of_atoms": 0.1, "formation_energy_eV_per_atom": -0.037, "structure_is_from": "Alexandria"}, {"formula": "Pt", "share_of_atoms": 0.1}], "energy_above_that_mixture_meV_per_atom": 4}, "structure": {"cell": {"a": 3.925, "c": 19.652}, "sites": [["Ru", "1a", 0, 0, 0], ["Pd", "2g", 0, 0, 0.1986], ["Pd", "2g", 0, 0, 0.3999], ["Pt", "1c", 0.5, 0.5, 0], ["Pt", "2e", 0, 0.5, 0.5], ["Pt", "2h", 0.5, 0.5, 0.1995], ["Pt", "2h", 0.5, 0.5, 0.3998], ["Pt", "4i", 0, 0.5, 0.098], ["Pt", "4i", 0, 0.5, 0.2997]], "relaxed_in": "r²SCAN", "before_relaxation": {"source": "a calculated one from the Alexandria database", "space_group": "P4/mmm", "cell": {"a": 3.947, "c": 19.881}, "sites": [["Ru", "1a", 0, 0, 0], ["Pd", "2g", 0, 0, 0.1975], ["Pd", "2g", 0, 0, 0.3998], ["Pt", "1c", 0.5, 0.5, 0], ["Pt", "2e", 0, 0.5, 0.5], ["Pt", "2h", 0.5, 0.5, 0.199], ["Pt", "2h", 0.5, 0.5, 0.3995], ["Pt", "4i", 0, 0.5, 0.0971], ["Pt", "4i", 0, 0.5, 0.2992]]}}, "run_times": {"relaxation_and_ground_state": ["The learned potential PET-MAD, first guess at the structure, which DFT may not use (20 atoms): 13 s on 4 vCPUs (AMD EPYC).", "r²SCAN single point, 4 runs (20 atoms): from 32 s (100 k-points, light settings) to 1.9 min (100 k-points, spin-polarised, light settings) on 4 vCPUs (Intel Xeon), summing to 4.6 min.", "r²SCAN single point, 11 runs (spin-polarised): from 29 s (20 atoms, 162 k-points, light settings) to 3.0 min (40 atoms, 200 k-points) on 16 vCPUs (Intel Xeon), summing to 12 min.", "r²SCAN relaxation, 3 runs (spin-polarised): from 66 s (20 atoms, 128 k-points, 5 steps) to 3.0 min (20 atoms, 864 k-points, 4 steps) on 16 vCPUs (Intel Xeon), summing to 5.8 min.", "r²SCAN single point with band energies (40 atoms, 200 k-points, bands at 99 k-points, spin-polarised): 8.5 min on 16 vCPUs (Intel Xeon).", "r²SCAN single point with density of states (40 atoms, 50 k-points, 400-point k-mesh for the density of states, spin-polarised): 4.7 min on 16 vCPUs (Intel Xeon).", "r²SCAN+SOC single point with density of states (40 atoms, 50 k-points, 400-point k-mesh for the density of states): 19 min on 16 vCPUs (Intel Xeon).", "Together these used 14 vCPU-hours."]}}